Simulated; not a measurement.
{"formula": "Tl4CoBr6", "space_group": "Cc", "property": "magnetic ground state among collinear orders", "method": {"name": "r²SCAN+U+rVV10 (U = 2.3 eV on Co)", "program": "dft", "known_error": "On oxides and halides with a U in our tests, it told rightly whether a magnet has a net moment or is an antiferromagnet in 158 of 184, missed measured ordered moments by 0.3 μB on average, and gave an order to 10 of 11 that really have none. Its competing phases and elements may have used any of our builds. Put on one zero, their energies agreed within 0.13 meV per atom in nine of ten, but about one magnetic run in fifty ended in another state."}, "notes": ["The moments are spins alone, and a site's is that within a sphere whose radius is about 0.4 of its atom's shortest bond.", "A label such as Br1 counts that element's sites, in the structure's order.", "The values with spin–orbit coupling rest on a further run, with no atom moved and the spins started along c. All the others leave it out.", "In our tests on five chlorides and bromides, the gap in r²SCAN with a U was up to 1.5 eV too narrow."], "caution": "Some of these results are doubtful; see the notes after them.", "values": {"magnetic_order": "ferromagnetic", "kind_of_order_is_decided_in_this_method": false, "net_moment_μB_per_formula_unit": 3.0, "magnetisation_T": 0.094, "site_moments_μB": {"Co": 2.57, "Br1": 0.05, "Br2": 0.05, "Br3": 0.04, "Br5": 0.04}, "with_spin_orbit": {"sizes_of_spin_moments_μB": {"Co": 2.57}, "net_spin_moment_μB_per_formula_unit": 3.0}, "without_it_on_the_same_k_points": {"sizes_of_spin_moments_μB": {"Co": 2.57}, "net_spin_moment_μB_per_formula_unit": 3.0}, "list_of_orders": [{"order": "spins opposed in all of the Co–Co pairs at 6.84 Å, half at 7.73 Å and none at 8.48 Å", "energy_meV_per_magnetic_atom": -0.7}, {"order": "spins opposed in all of the Co–Co pairs at 6.84 Å, none at 7.73 Å and half at 8.48 Å", "energy_meV_per_magnetic_atom": -0.7}, {"order": "spins opposed in all of the Co–Co pairs at 6.84 Å, all at 7.73 Å and half at 8.48 Å", "energy_meV_per_magnetic_atom": -0.7}, {"order": "spins opposed in all of the Co–Co pairs at 6.84 Å, half at 7.73 Å and all at 8.48 Å", "energy_meV_per_magnetic_atom": -0.7}, {"order": "parallel spins", "energy_meV_per_magnetic_atom": 0}]}, "structure": {"cell": {"a": 13.863, "b": 6.836, "c": 15.891, "beta": 100.28}, "sites": [["Tl", "4a", 0, 0.2072, 0], ["Tl", "4a", 0.1751, 0.2742, 0.3723], ["Tl", "4a", 0.3518, 0.1872, 0.7596], ["Tl", "4a", 0.3329, 0.1915, 0.0769], ["Co", "4a", 0.0594, 0.2162, 0.7567], ["Br", "4a", 0.0451, 0.5255, 0.6869], ["Br", "4a", 0.1316, -0.0026, 0.669], ["Br", "4a", 0.1826, 0.2358, 0.8871], ["Br", "4a", 0.2998, 0.346, 0.5579], ["Br", "4a", 0.3963, 0.3429, 0.2874], ["Br", "4a", 0.4833, 0.204, 0.9495]], "relaxed_in": "r²SCAN+U+rVV10 (U = 2.3 eV on Co)", "starting_structure": "a calculated one from the Alexandria database"}, "ground_state": {"method": "r²SCAN+U+rVV10", "program": "dft", "energy_above_hull_meV_per_atom": 47}, "notes_on_the_results": {"notes": ["By their coarse meshes of k-points, the list's energies can be several meV off.", "The lowest orders that were compared lie within 1 meV per magnetic atom of each other, so in this method the crystal would order only below about 10 K, if at all, unless other pairs of spins couple more strongly.", "The crystal's relaxation moved far from the starting structure.", "The magnetic order is undecided, since the lowest states are too close to rank with confidence. One of them has opposed spins and no net moment, and the values are for another.", "No state is clearly lower than this one, of those found from 16 collinear starts. The list's distances and energies, per Co, are from rougher runs with fewer k-points, on the structure relaxed from parallel spins. With the full k-points, and relaxed only where that promised a gain, the best other state lies 0.7 meV per Co lower. That is so slight that parallel spins are shown by convention. The gap depends on the order: in r²SCAN+U+rVV10 and on the same k-points, another state, with opposed spins and no net moment, has a gap that is 0.07 eV wider. The list leaves out further states, from 0.0 up.", "The electrons with a U may settle in several states, and this is the lowest that a search found in this cell."]}}